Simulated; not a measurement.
{"material": "amorphous Si₈₁H₁₉ at 2.291 g/cm³", "nominal_atomic_percent": {"H": 19.0, "Si": 81.0}, "how_its_cells_were_made": "Learned potentials (NEPs) cooled 6 melts of about 116 atoms (starting temperature 1900 to 2000 K) at 4.1 to 280 K/ps, at the stated density. Of several coolings of each, the amorphous one of lowest energy was annealed by the learned potential PET-MAD. The amorphous ones were 5 from NEP89 and 1 from the NEP fitted to PBEsol. VASP, in r²SCAN+rVV10 without spin, then relaxed each glass's atoms at 0 K. Springs hindered gas molecules from forming while it was hot. The density is an input. So fast a quench leaves far more dangling bonds than a real film has, and the composition may really crystallise or unmix.", "cell": "Number 3 of 6. One cell's values scatter about the glass's.", "atoms_in_the_cell": {"H": 22, "Si": 94}, "structure": {"method": "A learned potential's quench, last relaxed in r²SCAN+rVV10 by our DFT code.", "cubic_cell_side_angstrom": 12.45, "positions_angstrom": {"H": [[1.84, 0.16, 9.87], [0.2, 1.34, 8.99], [9.47, 4.66, 6.05], [1.93, 12.13, 3.6], [11.8, 0.73, 1.18], [11.25, 0.57, 7.72], [1.44, 3.08, 12.43], [0.02, 11.57, 2.15], [0.63, 2.18, 3.07], [11.58, 2.67, 6.44], [12.23, 12.2, 10.57], [1.87, 2.41, 10.4], [12.04, 2.19, 11.14], [1.61, 0.59, 7.84], [11.8, 0.06, 3.86], [1.04, 11.04, 9.19], [11.03, 2.94, 3.93], [10.11, 2.01, 8.84], [9.92, 4.09, 9.92], [9.44, 1.65, 6.23], [0.87, 0.92, 5.56], [2.66, 2.47, 7.81]], "Si": [[11.15, 11.37, 11.19], [4.76, 4.42, 1.74], [0.18, 4.48, 8.93], [5.63, 11.84, 6.63], [11.44, 5.93, 5.87], [10.17, 5.91, 12.26], [8.06, 3.02, 2.67], [7.36, 3.64, 9.58], [9.73, 2.23, 12.1], [7.0, 8.9, 5.8], [10.82, 11.4, 3.83], [2.19, 9.23, 2.62], [3.32, 5.59, 11.05], [7.45, 5.5, 8.26], [3.81, 6.26, 2.71], [4.84, 7.12, 10.27], [0.19, 8.1, 8.68], [6.99, 5.0, 2.34], [1.2, 6.7, 5.53], [1.53, 6.28, 12.32], [3.42, 8.99, 7.22], [3.65, 2.63, 2.64], [1.1, 8.16, 10.88], [1.69, 7.06, 2.04], [9.24, 6.79, 8.99], [10.73, 7.46, 7.42], [6.83, 4.07, 11.75], [9.97, 8.83, 5.71], [4.08, 0.55, 1.75], [3.42, 12.0, 3.75], [10.54, 0.29, 0.52], [6.98, 1.72, 4.19], [7.86, 5.85, 0.29], [4.18, 9.84, 3.67], [7.87, 0.03, 9.74], [10.89, 3.95, 0.82], [4.0, 0.65, 5.67], [12.34, 3.94, 6.63], [4.72, 6.21, 4.89], [2.72, 11.69, 0.45], [6.95, 5.67, 4.59], [4.72, 8.43, 5.43], [9.61, 10.98, 9.47], [1.67, 4.42, 5.09], [7.6, 2.27, 0.54], [8.92, 9.36, 1.13], [5.45, 2.45, 9.05], [10.76, 8.02, 0.64], [5.1, 10.22, 8.15], [1.47, 3.4, 2.93], [6.83, 8.69, 8.11], [8.0, 2.06, 6.27], [9.05, 2.07, 9.9], [9.63, 11.12, 5.81], [11.51, 9.18, 4.02], [5.88, 10.35, 2.22], [3.01, 0.1, 10.77], [0.9, 10.67, 1.39], [7.29, 8.48, 2.52], [3.67, 3.57, 7.98], [3.44, 8.86, 10.92], [4.01, 9.59, 0.72], [5.26, 7.7, 1.52], [10.88, 11.58, 7.67], [4.57, 1.76, 11.11], [2.38, 5.26, 8.98], [1.82, 10.4, 6.36], [6.45, 11.39, 11.31], [4.44, 10.85, 10.22], [4.81, 2.5, 4.62], [3.91, 4.27, 5.81], [12.22, 9.55, 12.14], [8.41, 7.49, 4.35], [6.37, 7.43, 11.97], [10.7, 5.37, 10.03], [2.07, 7.15, 7.67], [4.53, 3.91, 11.95], [1.19, 8.92, 4.73], [11.79, 7.36, 2.59], [9.29, 11.53, 2.08], [7.36, 11.09, 5.27], [0.76, 4.17, 0.76], [7.57, 9.39, 11.7], [8.57, 8.91, 9.65], [5.92, 0.67, 0.29], [10.32, 6.02, 3.82], [6.74, 0.91, 7.89], [7.23, 12.04, 3.16], [0.45, 2.43, 9.96], [10.2, 3.8, 3.04], [0.33, 10.32, 8.09], [1.89, 0.27, 6.43], [5.5, 6.75, 8.06], [8.0, 4.41, 6.26]]}}, "density": {"method": "It's an input.", "g_per_cm3": 2.29}, "pressure": {"method": "The static pressure at that density, in r²SCAN+rVV10 by our DFT code.", "known_error": "It was within 1.5 GPa of VASP's in 19 films. It depends on the quench, and isn't a prediction of a deposited film's stress.", "gpa": 4.8}, "thermal_conductivity": {"method": "Calculated by the harmonic theory of Allen and Feldman, in r²SCAN+rVV10 without spin, by our plane-wave PAW DFT code. That relaxed the cell's atoms again at its volume, to 0.003 eV/Å, and found its force constants by perturbation theory, at 500 eV and the k-point (¼, ¼, ¼). They were interpolated to 4×4×4 wavevectors. The long-ranged forces of the Born charges are left out in this cell, where the filled and empty levels at that k-point, which may be a defect's, lie within 0.5 eV, and the levels there are smeared by 0.05 eV. A mode's diffusivity sums its couplings to the others by the heat flux, and we gave that sum's delta function a Gaussian's standard deviation of 1.2 meV, which is four spacings of the lower half of the modes. The modes have Bose–Einstein statistics, and the structure is frozen at every temperature. Anharmonicity, the long free paths of sound waves, any electrons' heat and a film's interfaces are left out.", "known_error": "It failed its check, and can read far too low. For 17 films of silicon nitride, silicon and carbon at room temperature, it gave a median 0.7 of the measured value, and 0.4 to 1.0 for eight in ten. It told them apart no better than one constant does. Hydrogenated silicon came out at a third of the measured value, and a bulk diamond-like carbon at under a tenth. Three carbon films read 0.8 to 1.5 at room temperature, and 0.4 to 0.9 at 100 K.", "cautions": ["Some of these results are doubtful; see the notes after them."], "at_300_k_w_per_m_k": 0.644, "along_x_y_and_z_at_300_k_w_per_m_k": [0.604, 0.61, 0.718], "by_temperature_w_per_m_k": {"100 K": 0.393, "150 K": 0.507, "200 K": 0.575, "250 K": 0.617, "300 K": 0.644, "400 K": 0.674, "500 K": 0.69, "600 K": 0.698}, "notes_on_the_results": {"cautions": ["In this cell, halving or doubling the Gaussian changes the value at 100 K by 13%."]}}, "run_times": ["r²SCAN+rVV10 relaxation, perturbation theory and Allen–Feldman sums in our DFT code (116 atoms): 1,598 s on 16 vCPUs (AMD EPYC)."]}